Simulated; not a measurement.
{"formula": "CaCu2SiS4", "space_group": "I-42m", "property": "effective masses", "method": {"name": "r²SCAN without spin–orbit coupling or phonons, as the bare bands' conductivity masses, averaged over each edge's carriers at 300 K", "program": "The DFT code and BoltzTraP2 26.3.1", "known_error": "In our tests against HSE06 with spin–orbit coupling, r²SCAN's mean masses were 8% off for the electrons of 12 semiconductors and 13% off for the holes of nine, which were mostly too light."}, "notes": ["A carrier's mass is the harmonic mean over directions.", "The distance to the next band is the least at one k-point, among the states within 0.1 eV of the edge.", "Coordinates of k are in the reciprocal axes of the conventional cell.", "The remaining notes are on the crystal's structure and ground state.", "r²SCAN puts Cu's and Ag's filled d levels too high, so such a compound's gap is typically 0.6 to 1.1 eV too narrow, and can close."], "caution": "Some of these results are doubtful; see the notes after them.", "structure": {"cell": {"a": 5.876, "c": 9.074}, "sites": [["Ca", "2a", 0, 0, 0], ["Cu", "4d", 0, 0.5, 0.25], ["Si", "2b", 0, 0, 0.5], ["S", "8i", 0.2064, 0.2064, 0.3614]], "relaxed_in": "r²SCAN", "starting_structure": "a calculated one from the Alexandria database"}, "values": {"electron_mass_mₑ": 0.96, "electron_masses_by_direction_mₑ": {"in the ab plane": 1.2, "along c": 0.68}, "electron_density_of_states_mass_mₑ": 1.1, "effective_density_of_conduction_states_at_300_K_per_cm3": 2.9e+19, "conduction_bottom_at": "zone-boundary point k = (0, 0, 1)", "distance_to_the_next_conduction_band_eV": 0.11, "hole_mass_mₑ": 0.98, "hole_masses_by_direction_mₑ": {"in the ab plane": 1.1, "along c": 0.82}, "hole_density_of_states_mass_mₑ": 1.6, "effective_density_of_valence_states_at_300_K_per_cm3": 4.9e+19, "valence_top_at": "zone-boundary point k = (0.5, 0.5, 0)", "distance_to_the_next_valence_band_eV": 0.41}, "ground_state": {"method": "r²SCAN", "program": "dft", "energy_above_hull_meV_per_atom": 42, "magnetic_order": "none"}, "notes_on_the_results": {"notes": ["HSE06 puts the conduction bottom at Γ, so the electrons' masses may differ from these."]}, "run_times": {"this_property": ["r²SCAN single point with band energies, 2 runs (8 atoms, 75 k-points): 9 s (bands at 40 k-points) and 9 s (bands at 3 k-points) on 4 vCPUs (AMD EPYC).", "r²SCAN single point with band energies, 4 runs (8 atoms, 75 k-points): from 14 s to 22 s (both of those: bands at 320 k-points) on 16 vCPUs (AMD EPYC), summing to 69 s.", "BoltzTraP2, band interpolation and Boltzmann transport (8 atoms, 5 bands, 500 irreducible k-points): 16 s on 4 vCPUs (AMD EPYC).", "Together these used 21 vCPU-minutes."]}}